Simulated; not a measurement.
{"formula": "Bi2MgTiO6", "space_group": "P1", "property": "large polarons", "method": {"name": "r²SCAN, by Fröhlich's model and Feynman's solution of it, from the band masses, the Born charges and the vibrations at Γ", "program": "dft", "known_error": "In our tests on six simple semiconductors and halides, the electrons' coupling lay within 20% of the value that follows from measurements in five (listed by Devreese, arXiv:cond-mat/0004497) and was half of it in CuCl (whose measured phonon we took from memory), and holes, edges of d or f bands and compounds of Pb, Bi or Po weren't tested."}, "notes": ["Spin–orbit coupling is left out. Where an edge is made of the levels of Bi, other than s levels, it can change that carrier's mass severalfold, and the other values change with the mass.", "Masses are in electron masses, at the polar phonons' energy from each band edge, and α is the Fröhlich coupling. The model leaves out short-range forces, which can trap a carrier whatever its α.", "Here k is in the reciprocal vectors of the cell that is given.", "The remaining notes are on the crystal's structure and ground state.", "With spin–orbit coupling a gap in r²SCAN is usually too narrow, so it needn't be nearer the real one than the gap without."], "values": {"electron_frohlich_coupling": 1.83, "electron_polaron_binding_meV": 93, "electron_polaron_mass_m_e": 0.54, "hole_frohlich_coupling": null, "hole_polaron_binding_meV": null, "hole_polaron_mass_m_e": null, "mean_longitudinal_polar_phonon_meV": 50}, "structure": {"cell": {"a": 5.42, "b": 5.426, "c": 5.935, "alpha": 62.75, "beta": 64.53, "gamma": 88.65}, "sites": [["Bi", "1a", 0, 0, 0], ["Bi", "1a", 0.4697, 0.5579, -0.0047], ["Mg", "1a", 0.3232, 0.8434, 0.4232], ["Ti", "1a", 0.8179, 0.3208, 0.409], ["O", "1a", 0.1292, 0.644, 0.3057], ["O", "1a", 0.144, 0.1694, 0.2811], ["O", "1a", 0.1557, 0.6868, 0.8373], ["O", "1a", 0.6428, 0.646, 0.3012], ["O", "1a", 0.6451, 0.1497, 0.2929], ["O", "1a", 0.6525, 0.1139, 0.7907]], "relaxed_in": "r²SCAN", "starting_structure": "a calculated one from the Alexandria database"}, "ground_state": {"method": "r²SCAN", "program": "dft", "energy_above_hull_meV_per_atom": 25, "magnetic_order": "none"}, "notes_on_the_results": {"notes": ["ε∞ is 4.96 and ε₀ is 36.2, and 1/ε∞ − 1/ε₀, as a mean over directions, is 0.168. The longitudinal polar modes that screen most lie between 19 and 93 meV. One mean stands for them only roughly.", "Electrons, at the zone-boundary point k = (0, 0, 0.5): the conductivity mass is 0.39, and α uses ⟨√m⟩² = 0.39. Summed over the polar modes, α is 1.83, and with a mean phonon of 50 meV the length √(ħ/2mω) is 14.1 Å. The polaron is bound by 93.1 meV, and its mass is 0.54.", "Holes, at the zone-boundary point k = (0.5, −0.5, 0): the conductivity mass is 1.1, and α uses ⟨√m⟩² = 1.2. Summed over the polar modes, α is 3.23, and with a mean phonon of 50 meV the length √(ħ/2mω) is 8.0 Å. The polaron is bound by 168 meV, and its mass is 2.4. None of these numbers for the holes counts as a value, since in r²SCAN another valley at the zone-boundary point k = (0.5, 0.5, 0.5), or a flat stretch of the band, lies within 0.05 eV of their edge, and the model leaves that out.", "The remaining notes are on the crystal's structure and ground state.", "Another structure of this formula, one from the Materials Project in space group R3, lies 11 meV per atom below the crystal.", "Without spin–orbit coupling, a wide gap in r²SCAN of an oxide of Bi is typically within about 10% of the measured edge of absorption."]}, "run_times": {"this_property": ["r²SCAN DFPT Γ-point phonons, permittivity and Born charges with their ground state (10 atoms, 72 k-points, further k-points of its own for the field's response): 56 s on 16 vCPUs (Intel Xeon).", "r²SCAN DFPT Γ-point phonons with their ground state (10 atoms, 294 k-points): 2.2 min on 16 vCPUs (Intel Xeon).", "r²SCAN single point with band energies, 2 runs (10 atoms, 72 k-points, bands at 189 k-points): 14 to 19 s each on 16 vCPUs (Intel Xeon).", "r²SCAN single point with band energies, 3 runs (10 atoms, 72 k-points, bands at 7 k-points): 12 to 13 s each on 4 vCPUs (Intel Xeon), summing to 38 s.", "Together these used 62 vCPU-minutes."]}}